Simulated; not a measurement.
{"formula": "LiCoAsO4", "space_group": "Pnma", "property": "phonon spectrum", "method": {"name": "harmonic phonons by finite displacements in r²SCAN+U", "program": "The DFT code for the forces and phonopy 4.13 for the interpolation, with our own scripts for the force constants and sums", "known_error": "In our tests of r²SCAN on magnetic insulators, mostly with a U, the highest optical frequency at Γ, without any longitudinal shift, was typically 1% from the measured one and at worst 35% (17 crystals), and the entropy, which lacks the spins' part, up to 22% too low (4)."}, "notes": ["The force constants are from frozen waves at 8 distinct wavevectors, on a superlattice that is at least 9 Å across.", "The LO–TO splitting is from Born charges and ε∞ found by perturbation theory with PBEsol+U, on the crystal as relaxed in PBEsol+U, with a U of 3.32 eV on Co, so the longitudinal modes and the highest frequency are less sure than the rest.", "The optical frequencies at Γ are without the shift of the longitudinal modes.", "On a superlattice under 10 Å across the displacements may be off by 5% or more, since it has few of the long waves on which they rest.", "The sums over the modes are given whether or not the crystal survives to each temperature, and leave out anharmonicity, thermal expansion and the spins' part.", "An instability between the calculated wavevectors could be missed, as could a weak one to a uniform strain.", "The Debye temperature is that of a Debye spectrum with the same mean frequency, and can lie far from the usual one, which rests on the sound waves.", "The dispersion's lines are in the reciprocal axes of the conventional cell, and run from Γ up to the wave that doubles the primitive cell. A point with * is interpolated, which is least sure for the lowest branches, and can make a real mode imaginary. At ζ = 0 the longitudinal modes have their shift for that direction. On a superlattice under 10 Å across, a low mode with * can be off by half or more, as one was in our test of HfVGe.", "Wavevectors q are in the reciprocal axes of the conventional cell.", "The remaining notes are on the crystal's structure and ground state.", "In our tests on oxides, the gap in r²SCAN with a U missed measured ones by 0.5 eV on average, and was about as often too wide as too narrow.", "r²SCAN+U can choose the wrong magnetic order, or give one to a crystal that really has none."], "values": {"has_imaginary_modes": false, "highest_frequency_cm-1": 899, "optical_frequencies_at_gamma_cm-1": [76, 90, 97, 118, 123, 131, 134, 139, 139, 140, 142, 145, 161, 172, 177, 183, 190, 193, 198, 202, 210, 215, 216, 216, 221, 224, 233, 248, 258, 260, 264, 266, 267, 274, 280, 291, 306, 319, 323, 335, 337, 337, 347, 357, 363, 374, 376, 386, 391, 394, 411, 415, 417, 423, 425, 429, 436, 440, 450, 462, 468, 491, 511, 520, 525, 746, 748, 765, 768, 783, 788, 798, 804, 809, 811, 812, 840, 844, 855, 856, 883], "highest_longitudinal_frequency_at_gamma_cm-1": 899, "frequencies_at_zone_boundary_cm-1": {"q = (1/2, 0, 0)": [48, 48, 51, 51, 90, 90, 113, 113, 131, 131, 141, 141, 142, 142, 155, 155, 176, 176, 188, 188, 190, 190, 205, 205, 221, 221, 223, 223, 228, 228, 261, 261, 265, 265, 274, 274, 276, 276, 301, 301, 320, 320, 336, 336, 350, 350, 351, 351, 383, 383, 397, 397, 411, 411, 419, 419, 427, 427, 439, 439, 450, 450, 462, 462, 500, 500, 533, 533, 747, 747, 767, 767, 786, 786, 804, 804, 810, 810, 842, 842, 855, 855, 883, 883], "q = (0, 0, 1/2)": [81, 81, 100, 100, 111, 111, 118, 118, 130, 130, 146, 146, 149, 149, 165, 165, 168, 168, 184, 184, 196, 196, 204, 204, 204, 204, 206, 206, 220, 220, 241, 241, 256, 256, 270, 270, 290, 290, 294, 294, 306, 306, 341, 341, 347, 347, 351, 351, 370, 370, 380, 380, 388, 388, 403, 403, 414, 414, 453, 453, 461, 461, 483, 483, 504, 504, 545, 545, 754, 754, 758, 758, 790, 790, 802, 802, 814, 814, 822, 822, 866, 866, 886, 886], "q = (0, 1/2, 0)": [81, 81, 88, 88, 105, 105, 107, 107, 143, 143, 146, 146, 159, 159, 169, 169, 170, 170, 185, 185, 196, 196, 203, 203, 207, 207, 220, 220, 233, 233, 244, 244, 275, 275, 277, 277, 297, 297, 301, 301, 310, 310, 324, 324, 362, 362, 363, 363, 378, 378, 382, 382, 401, 401, 404, 404, 413, 413, 450, 450, 460, 460, 470, 470, 510, 510, 511, 511, 764, 764, 775, 775, 801, 801, 808, 808, 820, 820, 829, 829, 850, 850, 858, 858], "q = (1/2, 0, 1/2)": [84, 84, 102, 102, 103, 103, 121, 121, 125, 125, 148, 148, 152, 152, 171, 171, 177, 177, 186, 186, 187, 187, 198, 198, 200, 200, 206, 206, 227, 227, 236, 236, 257, 257, 283, 283, 283, 283, 290, 290, 305, 305, 346, 346, 347, 347, 347, 347, 370, 370, 382, 382, 388, 388, 403, 403, 415, 415, 453, 453, 462, 462, 483, 483, 502, 502, 546, 546, 754, 754, 758, 758, 798, 798, 798, 798, 815, 815, 818, 818, 867, 867, 886, 886], "q = (1/2, 1/2, 0)": [87, 87, 87, 87, 102, 102, 102, 102, 150, 150, 150, 150, 158, 158, 158, 158, 182, 182, 182, 182, 199, 199, 199, 199, 210, 210, 210, 210, 241, 241, 241, 241, 276, 276, 276, 276, 300, 300, 300, 300, 316, 316, 316, 316, 362, 362, 362, 362, 380, 380, 380, 380, 404, 404, 404, 404, 431, 431, 431, 431, 464, 464, 464, 464, 511, 511, 511, 511, 769, 769, 769, 769, 803, 803, 803, 803, 827, 827, 827, 827, 855, 855, 855, 855], "q = (0, 1/2, 1/2)": [107, 107, 119, 119, 122, 122, 138, 138, 150, 150, 154, 154, 157, 157, 159, 159, 176, 176, 182, 182, 183, 183, 194, 194, 210, 210, 211, 211, 224, 224, 235, 235, 263, 263, 280, 280, 284, 284, 290, 290, 305, 305, 310, 310, 356, 356, 359, 359, 370, 370, 372, 372, 393, 393, 404, 404, 437, 437, 446, 446, 467, 467, 469, 469, 509, 509, 519, 519, 776, 776, 776, 776, 785, 785, 800, 800, 814, 814, 821, 821, 866, 866, 875, 875], "q = (1/2, 1/2, 1/2)": [108, 108, 108, 108, 135, 135, 135, 135, 150, 150, 150, 150, 155, 155, 155, 155, 180, 180, 180, 180, 196, 196, 196, 196, 207, 207, 207, 207, 229, 229, 229, 229, 272, 272, 272, 272, 287, 287, 287, 287, 305, 305, 305, 305, 358, 358, 358, 358, 372, 372, 372, 372, 398, 398, 398, 398, 442, 442, 442, 442, 468, 468, 468, 468, 514, 514, 514, 514, 776, 776, 776, 776, 793, 793, 793, 793, 816, 816, 816, 816, 871, 871, 871, 871]}, "dispersion_cm-1": {"(ζ, 0, 0)": {"ζ = 0": [0, 0, 0, 76, 90, 97, 119, 123, 131, 134, 139, 139, 140, 142, 145, 161, 172, 177, 184, 193, 198, 202, 210, 215, 216, 216, 220, 221, 224, 233, 248, 260, 264, 266, 267, 274, 274, 280, 291, 316, 319, 323, 335, 337, 337, 348, 357, 363, 374, 386, 391, 394, 411, 415, 417, 423, 425, 429, 436, 436, 440, 450, 462, 470, 491, 511, 520, 539, 746, 748, 765, 768, 783, 788, 803, 804, 809, 811, 840, 844, 854, 855, 878, 883], "ζ = 1/4*": [25, 26, 45, 66, 77, 104, 120, 122, 131, 132, 135, 136, 142, 142, 145, 168, 171, 180, 181, 192, 194, 197, 203, 210, 217, 219, 223, 223, 227, 231, 253, 262, 264, 265, 269, 273, 278, 279, 291, 312, 320, 322, 335, 336, 342, 349, 355, 359, 378, 386, 394, 395, 410, 415, 416, 421, 426, 427, 437, 440, 443, 451, 461, 466, 494, 506, 526, 538, 747, 748, 766, 768, 784, 788, 803, 804, 809, 811, 841, 843, 854, 855, 880, 884], "ζ = 1/2": [48, 48, 51, 51, 90, 90, 113, 113, 131, 131, 141, 141, 142, 142, 155, 155, 176, 176, 188, 188, 190, 190, 205, 205, 221, 221, 223, 223, 228, 228, 261, 261, 265, 265, 274, 274, 276, 276, 301, 301, 320, 320, 336, 336, 350, 350, 351, 351, 383, 383, 397, 397, 411, 411, 419, 419, 427, 427, 439, 439, 450, 450, 462, 462, 500, 500, 533, 533, 747, 747, 767, 767, 786, 786, 804, 804, 810, 810, 842, 842, 855, 855, 883, 883]}, "(0, ζ, 0)": {"ζ = 0": [0, 0, 0, 76, 90, 97, 119, 123, 132, 134, 139, 139, 140, 142, 145, 161, 172, 177, 183, 190, 197, 198, 202, 210, 215, 216, 221, 223, 224, 233, 248, 258, 260, 264, 266, 267, 274, 280, 291, 306, 319, 325, 335, 337, 347, 357, 363, 374, 375, 376, 386, 391, 399, 411, 415, 423, 425, 429, 436, 440, 450, 462, 468, 471, 491, 511, 520, 525, 748, 765, 768, 783, 788, 798, 804, 809, 811, 812, 827, 840, 844, 855, 856, 883], "ζ = 1/4*": [37, 45, 82, 94, 96, 112, 113, 121, 126, 128, 136, 140, 142, 157, 157, 168, 174, 177, 180, 189, 190, 204, 206, 208, 210, 212, 214, 222, 231, 233, 239, 253, 264, 274, 274, 278, 280, 281, 292, 302, 317, 320, 330, 347, 348, 353, 358, 372, 380, 381, 384, 385, 400, 405, 407, 410, 414, 430, 435, 452, 463, 463, 465, 466, 499, 508, 517, 521, 753, 769, 770, 781, 793, 804, 805, 808, 812, 814, 827, 838, 845, 855, 855, 873], "ζ = 1/2": [81, 81, 88, 88, 105, 105, 107, 107, 143, 143, 146, 146, 159, 159, 169, 169, 170, 170, 185, 185, 196, 196, 203, 203, 207, 207, 220, 220, 233, 233, 244, 244, 275, 275, 277, 277, 297, 297, 301, 301, 310, 310, 324, 324, 362, 362, 363, 363, 378, 378, 382, 382, 401, 401, 404, 404, 413, 413, 450, 450, 460, 460, 470, 470, 510, 510, 511, 511, 764, 764, 775, 775, 801, 801, 808, 808, 820, 820, 829, 829, 850, 850, 858, 858]}, "(0, 0, ζ)": {"ζ = 0": [0, 0, 0, 76, 90, 97, 119, 123, 131, 134, 139, 139, 140, 142, 145, 161, 173, 177, 183, 190, 193, 198, 202, 210, 215, 216, 218, 221, 224, 233, 248, 258, 260, 264, 266, 267, 280, 282, 291, 306, 319, 323, 335, 337, 337, 347, 363, 374, 376, 386, 391, 394, 402, 411, 417, 418, 423, 427, 429, 436, 440, 462, 468, 491, 491, 520, 525, 545, 746, 748, 765, 768, 783, 788, 798, 804, 809, 811, 812, 844, 855, 856, 875, 899], "ζ = 1/4*": [47, 56, 83, 102, 103, 105, 118, 122, 125, 129, 132, 145, 145, 148, 156, 160, 169, 177, 182, 191, 195, 199, 200, 201, 208, 208, 211, 218, 223, 234, 234, 253, 257, 258, 267, 281, 282, 282, 286, 303, 312, 315, 336, 339, 340, 351, 364, 373, 377, 378, 382, 385, 391, 398, 399, 400, 413, 423, 446, 449, 450, 465, 482, 485, 500, 514, 531, 548, 748, 751, 761, 765, 785, 792, 796, 805, 812, 812, 816, 841, 858, 866, 870, 895], "ζ = 1/2": [81, 81, 100, 100, 111, 111, 118, 118, 130, 130, 146, 146, 149, 149, 165, 165, 168, 168, 184, 184, 196, 196, 204, 204, 204, 204, 206, 206, 220, 220, 241, 241, 256, 256, 270, 270, 290, 290, 294, 294, 306, 306, 341, 341, 347, 347, 351, 351, 370, 370, 380, 380, 388, 388, 403, 403, 414, 414, 453, 453, 461, 461, 483, 483, 504, 504, 545, 545, 754, 754, 758, 758, 790, 790, 802, 802, 814, 814, 822, 822, 866, 866, 886, 886]}}, "density_of_states": {"bin_width_cm-1": 50, "percent_of_modes": [0, 3, 11, 12, 11, 10, 6, 11, 7, 6, 4, 0, 0, 0, 0, 7, 7, 5]}, "mean_frequency_cm-1": 381, "mean_frequency_by_element_cm-1": {"Li": 309, "Co": 201, "As": 327, "O": 458}, "debye_temperature_of_the_mean_frequency_K": 731, "widest_gap_cm-1": 198, "branch_groups": [{"branches": 68, "range_cm-1": [0, 548], "kinetic_energy_percent": {"O": 51, "Co": 18, "Li": 18, "As": 14}}, {"branches": 16, "range_cm-1": [746, 899], "kinetic_energy_percent": {"O": 85, "As": 15}}], "zero_point_energy_meV_per_atom": 70.9, "vibrational_free_energy_meV_per_atom": {"50 K": 71, "100 K": 70, "200 K": 61, "298 K": 45, "600 K": -38, "1000 K": -203}, "vibrational_entropy_J_per_K_mol_atoms": {"50 K": 0.9, "100 K": 4.2, "200 K": 12.0, "298 K": 18.7, "600 K": 33.4, "1000 K": 45.4}, "isochoric_heat_capacity_J_per_K_mol_atoms": {"50 K": 2.4, "100 K": 7.7, "200 K": 14.8, "298 K": 18.6, "600 K": 22.8, "1000 K": 24.1}, "isochoric_specific_heat_at_298_K_J_per_g_K": 0.635, "mean_on_site_force_constant_N_per_m": {"Li": 45, "Co": 167, "As": 783, "O": 255}, "rms_displacement_along_one_axis_at_298_K_Å": {"Li": 0.143, "Co": 0.076, "As": 0.069, "O": 0.09}, "rms_displacement_along_one_axis_at_0_K_Å": {"Li": 0.097, "Co": 0.041, "As": 0.035, "O": 0.058}, "rms_displacement_by_axis_at_298_K_Å": {"Li": {"a": 0.177, "b": 0.13, "c": 0.116}, "Co": {"a": 0.076, "b": 0.076, "c": 0.078}, "As": {"a": 0.07, "b": 0.072, "c": 0.064}, "O": {"a": 0.094, "b": 0.094, "c": 0.083}}}, "structure": {"cell": {"a": 10.439, "b": 5.99, "c": 4.89}, "sites": [["Li", "4a", 0, 0, 0], ["Co", "4c", 0.2224, 0.25, 0.4888], ["As", "4c", 0.4053, 0.25, 0.932], ["O", "4c", 0.0534, 0.25, 0.71], ["O", "4c", 0.4044, 0.25, 0.2741], ["O", "8d", 0.1701, 0.5312, 0.2752]], "relaxed_in": "r²SCAN+U (U = 2.3 eV on Co)", "starting_structure": "a calculated one from the Materials Project"}, "ground_state": {"method": "r²SCAN+U", "program": "dft", "energy_above_hull_meV_per_atom": 6, "magnetic_order": "antiferromagnetic"}, "notes_on_the_results": {"notes": ["The zone's boundary is listed only where a wave doubles the cell. The softest mode there has 37% of its kinetic energy on As, 31% on O and 27% on Co, and moves the atoms mostly along b. Li moves furthest.", "The forces are those of its calculated antiferromagnetic order at 0 K."]}, "run_times": {"this_property": ["r²SCAN+U single point, 115 runs (spin-polarised): from 29 s (28 atoms, 64 k-points) to 3.1 min (56 atoms, 32 k-points) on 16 vCPUs, summing to 2.9 h.", "PBEsol+U single point, 2 runs (28 atoms, 36 k-points, spin-polarised): 31 to 44 s each on 4 vCPUs (AMD EPYC).", "PBEsol+U single point (28 atoms, 140 k-points, spin-polarised): 27 s on 16 vCPUs (AMD EPYC).", "PBEsol+U search for the lowest filling of the orbitals (28 atoms, 8 k-points, spin-polarised, light settings): 97 s on 4 vCPUs (AMD EPYC).", "PBEsol+U relaxation (28 atoms, 36 k-points, spin-polarised, 6 steps): 23 s on 16 vCPUs (AMD EPYC).", "PBEsol+U single point with band energies, 2 runs (28 atoms, 140 k-points, spin-polarised): 26 s (bands at 4 k-points) and 51 s (bands at 72 k-points) on 16 vCPUs (AMD EPYC).", "PBEsol+U DFPT permittivity and Born charges with their ground state (28 atoms, 48 k-points, 192-point k-mesh for the field's response in a reduced basis, spin-polarised): 7.2 min on 16 vCPUs (AMD EPYC).", "phonopy, phonon spectrum and thermal properties from given force constants (28 atoms): 6 s on 4 vCPUs (AMD EPYC).", "phonopy, phonon density of states from given force constants (28 atoms): 3 s on 4 vCPUs (AMD EPYC).", "phonopy, phonon dispersion from given force constants (28 atoms): 2 s on 4 vCPUs (AMD EPYC).", "Together these used 50 vCPU-hours."]}}